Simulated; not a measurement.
{"what": "the O 1s and Hf 4f XPS lines at a defect", "defect": "interstitial H", "place": "0.2 Å into the amorphous HfO₂ from interface 1, amorphous In₃GaZn₂O₈ under amorphous HfO₂", "stack": "amorphous HfO₂ on amorphous In₃GaZn₂O₈", "series": ["XPS lines: interstitial H in a stack of amorphous HfO₂ on amorphous In₃GaZn₂O₈, by its depth at interface 1, amorphous In₃GaZn₂O₈ under amorphous HfO₂"], "model": "The clean cell has 260 atoms and is 11.0 × 11.0 Å in the plane. It repeats 14 Å of amorphous In₃GaZn₂O₈ and 12 Å of amorphous HfO₂, with no vacuum. The periodic stack has 14 Å of amorphous In₃GaZn₂O₈ and 12 Å of amorphous HfO₂, with two abrupt interfaces and no hydrogen. Both glasses were melted and quenched together, with walls to keep their cations from mixing, on the learned potential NEP89, and then annealed on the learned potential PET-MAD, while a restraint kept the layers from polarising along the normal. This one was chosen from 8 that r²SCAN relaxed, by their energies, gaps, built-in fields and odd coordinations. It was quenched as InGaZnO₄, and In then replaced half of the Ga, evenly in depth and on the sites with more neighbours. r²SCAN aged it by keeping whichever of 812 local disturbances lowered it, and relaxed its atoms and its period at a fixed area. The glass rearranged on that replacement, with atoms moving by up to 2.3 Å, so a site may have other neighbours than in the InGaZnO₄ stack. The disorder of so small a cell leaves a built-in field of about 0.4 V/nm in the amorphous In₃GaZn₂O₈, in r²SCAN. It is one model of many possible local structures.", "method": "XPS binding energies by ΔSCF in VASP 6.6.1, with plane waves to 420 eV and PAW potentials, in the screened hybrid HSE06, the meta-GGA r²SCAN and the GGA PBEsol, each self-consistent. A binding energy is the total energy with one core electron taken from one atom, less the ground state's, with the atoms held. The valence electrons relax about the hole. The hole is spherical and has no spin, and the other core electrons are frozen, so there are no multiplets, spin–orbit splittings, satellites or widths. The structures were relaxed beforehand in our DFT code's HSE06. The runs have the one k-point (¼, ¼, ¼). The electron leaves the cell, and the hole's periodic images are removed by this study's own solution of Komsa and Pasquarello's model, with the layers' calculated optical permittivities. That leaves a lone hole at its nearest interface, with the thick layer on each side going on for ever, and with any layer of under 8.5 Å between them as it is. No layer has free carriers. The defect has the lowest form that a search found near its site, from starts that were built by rule or proposed by learned potentials. It's named as it was built, and its bonds show what it became. Only a few of the added and near atoms have a hole. Most near ones were picked for a bond to an added atom or for the largest change of their potential in our DFT code, so they aren't typical. Each charge has the spin that a search for lower electronic states found in our DFT code, and keeps it with the hole. Of the charges that stayed at the defect, those given are up to three that HSE06 has lowest as the Fermi level crosses the upper half of the gap of amorphous In₃GaZn₂O₈, with the one at its top, and the neutral one of a bare O vacancy. None under −4 was tried, and those over +4 only for some impurities and added protons. The defect's own images are removed by that model too, with static permittivities, and its cell is lined up with the clean stack at the far atoms. The PAW files are Ga_d, H, Hf_sv_GW, In_d, O and Zn. VASP's warning from BRMIX comes once, as a charged cell's run starts from neutral atoms' densities, and is harmless there. Where mixing didn't settle, a run went on by direct minimisation, and any error from FEXCP is that first try's.", "known_errors": "Against measurements, this study's HSE06 values (r²SCAN's at metals) were off on average by 0.32 eV (28.4%) in 55 shifts of atoms at interfaces or defects (with the right sign in 50 of the 51 of 0.3 eV or more), 0.33 eV (12.1%) in 16 shifts between layers (with the right sign in 16 of the 16 of 0.3 eV or more) and 0.42 eV (42% of a typical shift of 1 eV) in 38 lines counted from another element's or from a metal's Fermi level. Our marks are 25% with nine right signs in ten for each of the first two groups, and 0.5 eV for the third. By those, the first misses. Without GeO₂'s values, whose miss led us to change Ge's PAW file, the first group was 0.29 eV (26.6%) off, and the first misses. 49 more measured values have no calculated one. A measured peak's assignment to a bonding is itself often inferred, and some were measured on another shell, as Ga's and Ge's 3d. Of the shifts in the first two groups, O's 12 were 0.50 eV (32.1%) off. As a test of the frozen core, HSE06's shifts between gas molecules were set against all-electron ΔSCF in PySCF: O 1s was, on average over 15 shifts, 0.02 eV (1%) off; Hf 4f was, on average over 3 shifts, 0.29 eV (21%) too large. In r²SCAN, a cell of twice the area moved six shifts in three clean stacks by up to 0.04 eV (4% of a shift of 1 eV), and a 4 × 4 mesh of k-points by up to 0.01. A shift between two layers includes this model's interface dipole. Its error can only be judged from the band offsets, which have the functional's own error too. Over this study's defects the size checks average 0.02, 0.03 and 0.07 eV at charges 0, ±1 and ±2 (about 9, 3 and 6% of the initial-state changes), though far-reaching forms have none. At ±3 and ±4, where few have one, the correction for the defect's images averages 0.4 eV (25%). No higher charge has one, so those are the least sure. ", "conventions": "A shift is positive where the binding energy is higher, and counts from a layer's mean line in the clean stack: O 1s from that of the amorphous In₃GaZn₂O₈ and O 1s and Hf 4f from that of the amorphous HfO₂. A mean line is that of the layer's regular inner atoms, with their mean initial state and the mean screening of up to three of them. A shift's initial-state part is that of the core's Kohn–Sham level in the ground state, and its final-state part is the rest, which comes from how the hole is screened. Where both layers have an element, each atom's shift counts from the layer in which it lies. No shift between the two layers is given, since this model's interface dipole is probably far from a real stack's. Each binding energy is calculated as a difference from the same line in a gas, and put on an absolute scale by the measured O 1s at 539.9 eV in H₂O (as given in Huang, J. Chem. Theory Comput., 20, 7990, 2024). A shift uses no measured value. The valence edge of amorphous In₃GaZn₂O₈ is its bulk's, at the layer's middle in the clean stack, in each functional's own bands, and a crystal's includes spin–orbit coupling. Its distance from this cell's last filled level is our DFT code's, with r²SCAN's for PBEsol. A measurement from the Fermi level is higher by that level's height over the edge. An IAO charge is an atom's charge in our DFT code's intrinsic atomic orbitals, in HSE06, without the hole. Atoms keep their numbers in the clean stack. A depth counts from the plane that divides two layers, which an interface's own atoms can lie on either side of. Interface 1 is amorphous In₃GaZn₂O₈ under amorphous HfO₂. Interface 2 is amorphous In₃GaZn₂O₈ over amorphous HfO₂. Added atoms follow the last. A change is an atom's binding energy with the defect, less its own in the clean stack. Places in Å count from the defect's centre, with z across the layers. A size check is what a cell of twice the area, relaxed again, would add to a line's initial-state part, going by the potential at that atom in our DFT code's HSE06. The values don't include it.", "mean_lines_of_the_clean_stack": [{"line": "O 1s", "layer": "amorphous In₃GaZn₂O₈", "inner_atoms": 45, "of_which_a_hole_counts_in_the_mean": 3, "shift_eV": "the zero", "O 1s binding energy from the valence edge of amorphous In₃GaZn₂O₈, eV": {"HSE06": 527.84, "r²SCAN": 528.68, "PBEsol": 529.04}, "standard_deviation_of_their_initial_state_shifts_in_PBEsol_eV": 0.3, "slope_of_the_layer's_initial_state_shifts_along_z_in_PBEsol_eV_per_nm": -0.44, "part of the line that is screening by the other layers, in the continuum model, eV": 0.0}, {"line": "Hf 4f", "layer": "amorphous HfO₂", "inner_atoms": 20, "of_which_a_hole_counts_in_the_mean": 3, "shift_eV": "the zero", "Hf 4f binding energy on a scale that puts the mean O 1s line of the amorphous HfO₂ at 531 eV, less that of gaseous HfF₄ from the vacuum, eV": {"HSE06": -8.03, "r²SCAN": -7.96, "PBEsol": -8.09}, "standard_deviation_of_their_initial_state_shifts_in_PBEsol_eV": 0.27, "slope_of_the_layer's_initial_state_shifts_along_z_in_PBEsol_eV_per_nm": 0.06, "part of the line that is screening by the other layers, in the continuum model, eV": 0.0}, {"line": "O 1s", "layer": "amorphous HfO₂", "inner_atoms": 43, "of_which_a_hole_counts_in_the_mean": 3, "shift_eV": "the zero", "standard_deviation_of_their_initial_state_shifts_in_PBEsol_eV": 0.28, "slope_of_the_layer's_initial_state_shifts_along_z_in_PBEsol_eV_per_nm": 0.06, "part of the line that is screening by the other layers, in the continuum model, eV": 0.0}], "the_same_atoms_in_the_clean_stack": [{"atom": "O109", "place": "1.1 Å into the amorphous HfO₂ from interface 1", "bonds_angstrom": {"Hf171": 1.973, "Zn60": 1.999, "Hf147": 2.302}, "bond_angles_degrees": [78, 128, 148], "iao_charge": -0.95, "O 1s shift, eV": {"HSE06": -0.57, "r²SCAN": -0.52, "PBEsol": -0.53}, "parts_of_PBEsol's_shift_eV": {"initial_state": -0.36, "final_state": -0.17}}, {"atom": "Hf171", "place": "2.4 Å into the amorphous HfO₂ from interface 1", "bonds_angstrom": {"O109": 1.973, "O214": 2.029, "O136": 2.041, "O190": 2.253, "O129": 2.282, "O182": 2.413}, "iao_charge": 1.59, "Hf 4f shift, eV": {"HSE06": 0.23, "r²SCAN": 0.2, "PBEsol": 0.18}, "parts_of_PBEsol's_shift_eV": {"initial_state": 0.19, "final_state": -0.01}}], "with_the_defect": [{"charge": "+1", "net_spin_moment_mu_B": 0, "Fermi levels at which our DFT code's HSE06 has it lowest of the charges that stayed at the defect, in eV over the valence edge of amorphous In₃GaZn₂O₈ where that layer comes nearest, in a gap of 2.26 eV": [0.0, 2.26], "place": "0.2 Å into the amorphous HfO₂ from interface 1", "new_bonds_angstrom": {"O109–H261": 0.96}, "atoms_with_a_hole": [{"atom": "O109", "which": "bonded to the added H", "place": "1.0 Å into the amorphous HfO₂ from interface 1", "bonds_angstrom": {"H261": 0.961, "Zn60": 2.138, "Hf171": 2.155, "Hf147": 2.764}, "iao_charge": -0.88, "O 1s shift, eV": {"HSE06": 1.92, "r²SCAN": 1.91, "PBEsol": 1.67}, "parts_of_PBEsol's_shift_eV": {"initial_state": 1.11, "final_state": 0.56}, "change_eV": {"HSE06": 2.49, "r²SCAN": 2.43, "PBEsol": 2.21}, "parts_of_PBEsol's_change_eV": {"initial_state": 1.47, "final_state": 0.74}, "size_check_eV": -0.01}, {"atom": "Hf171", "which": "2.5 Å from the defect's centre", "place": "2.5 Å into the amorphous HfO₂ from interface 1", "bonds_angstrom": {"O214": 1.984, "O136": 2.037, "O129": 2.073, "O109": 2.155, "O190": 2.204, "O182": 2.508}, "iao_charge": 1.61, "Hf 4f shift, eV": {"HSE06": 0.68, "r²SCAN": 0.62, "PBEsol": 0.56}, "parts_of_PBEsol's_shift_eV": {"initial_state": 0.57, "final_state": -0.01}, "change_eV": {"HSE06": 0.45, "r²SCAN": 0.43, "PBEsol": 0.38}, "parts_of_PBEsol's_change_eV": {"initial_state": 0.37, "final_state": 0.01}, "size_check_eV": -0.01}], "near_atoms_angstrom": {"H261": [0.0, 0.0, 0.0], "O109": [-0.3, 0.46, 0.79], "O182": [1.62, -1.41, 0.09], "Hf171": [0.82, -0.57, 2.31], "Zn60": [-1.92, 1.64, 0.06], "O82": [-0.77, -0.49, -2.4], "In15": [0.75, -1.9, -1.79], "O259": [-0.74, 2.33, -1.35], "Zn55": [2.79, 0.17, -0.16], "O63": [1.99, 1.81, -0.92], "O237": [-0.89, -2.68, -0.67], "Zn58": [0.16, 1.2, -2.7], "Hf147": [0.62, 2.97, 0.12], "O136": [2.43, 0.55, 1.78], "In21": [-2.47, -1.38, -1.43], "O242": [-1.11, 3.17, 1.16], "O190": [-0.81, -1.93, 2.92]}, "PBEsol's initial-state changes of the near atoms' lines, with no hole, eV": {"O109 1s": 1.47, "O182 1s": 0.14, "Hf171 4f": 0.37, "Zn60 2p": 0.2, "O82 1s": 0.15, "In15 3d": 0.12, "O259 1s": 0.31, "Zn55 2p": 0.18, "O63 1s": 0.21, "O237 1s": 0.16, "Zn58 2p": 0.16, "Hf147 4f": 0.19, "O136 1s": 0.18, "In21 3d": 0.14, "O242 1s": 0.35, "O190 1s": 0.19}}], "agreement_of_the_functionals_on_the_changes": {"margin": 0.1, "all methods": {"on_each_atom's_sign": {"agree": 2, "disagree": 0}, "on_each_pair's_order": {"agree": 1, "disagree": 0}}, "r²SCAN against HSE06": {"on_each_atom's_sign": {"agree": 2, "disagree": 0}, "on_each_pair's_order": {"agree": 1, "disagree": 0}, "mean_difference": -0.04, "mean_absolute_difference_as_percent_of_the_mean_size": 2.7, "mean_absolute_difference_in_changes_between_atoms_as_percent_of_their_mean_size": 2.0}, "PBEsol against HSE06": {"on_each_atom's_sign": {"agree": 2, "disagree": 0}, "on_each_pair's_order": {"agree": 1, "disagree": 0}, "mean_difference": -0.175, "mean_absolute_difference_as_percent_of_the_mean_size": 11.9, "mean_absolute_difference_in_changes_between_atoms_as_percent_of_their_mean_size": 10.3}}, "median minutes for one hole on 32 CPUs, with each functional starting from the last one's orbitals": {"PBEsol": 13.7, "r²SCAN": 8.6, "HSE06": 119.5}, "run_times": ["single points of the ground state in VASP, in PBEsol, then r²SCAN, then HSE06, 2 runs (260 to 261 atoms): 6,919 to 9,295 s each on 32 vCPUs (AMD EPYC, Intel Xeon).", "single points with a core hole in VASP, in PBEsol, then r²SCAN, then HSE06, 13 runs (260 to 261 atoms): 4,339 to 14,204 s each on 32 vCPUs (AMD EPYC, Intel Xeon)."]}